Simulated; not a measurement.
{"formula": "La2Tc2O9", "space_group": "P-1", "property": "refractive index and optical absorption", "method": {"name": "r²SCAN by independent particles, moved to HSE06's gap, without excitons, local fields, phonons or spin–orbit coupling", "program": "dft", "known_error": "We have no test on magnets, and in our tests on 54 other crystals with direct gaps over 1.2 eV, it missed the refractive index measured below the gap by 3% on average."}, "notes": ["The onsets share the error of HSE06's gap. In our one test on a magnet of a 4d or 5d metal HSE06's gap was about 2 eV wider than the measured one, and in 44 magnetic insulators of 3d metals it missed by 0.7 eV on average.", "The remaining notes are on the crystal's structure and ground state.", "r²SCAN can choose the wrong magnetic order, or give one to a crystal that really has none."], "caution": "Some of these results are doubtful; see the notes after them.", "structure": {"cell": {"a": 6.993, "b": 7.294, "c": 7.213, "alpha": 72.15, "beta": 83.97, "gamma": 84.84}, "sites": [["La", "2i", 0.1212, 0.4147, 0.2581], ["La", "2i", 0.3523, 0.8392, 0.7367], ["Tc", "2i", 0.2207, 0.9357, 0.275], ["Tc", "2i", 0.3463, 0.3493, 0.7999], ["O", "2i", 0.0035, 0.0847, 0.238], ["O", "2i", 0.1559, 0.7447, 0.4841], ["O", "2i", 0.1547, 0.3576, 0.6517], ["O", "2i", 0.1818, 0.5458, 0.9017], ["O", "2i", 0.2345, 0.8347, 0.0828], ["O", "2i", 0.307, 0.0897, 0.414], ["O", "2i", 0.3479, 0.2056, 0.0543], ["O", "2i", 0.4707, 0.4734, 0.2787], ["O", "2i", 0.4914, 0.1536, 0.7103]], "relaxed_in": "r²SCAN", "starting_structure": "a guess, made by putting other elements into another crystal's structure, and relaxing or resizing it with learned potentials"}, "values": {"refractive_index_at_long_wavelengths": 2.89, "electronic_permittivity": 8.36, "refractive_index_at_589_nm": 2.07, "refractive_index_at_589_nm_by_polarisation": {"at 35° from a": 1.45, "at 42° from b": 2.2, "at 29° from c": 2.43}, "birefringence_at_long_wavelengths": 1.076, "birefringence_at_589_nm": 0.989, "abbe_number": null, "onset_of_direct_absorption_at_1_per_μm_eV": 1.01, "onset_above_band_gap_eV": 0.0, "onset_of_direct_absorption_at_10_per_μm_eV": 1.11, "direct_absorption_at_589_nm_per_μm": 2.0, "efficiency_of_an_ideal_solar_cell_0.5_μm_thick_by_direct_absorption_percent": 29.0}, "ground_state": {"method": "r²SCAN", "program": "dft", "energy_above_hull_meV_per_atom": 0, "magnetic_order": "antiferromagnetic"}, "notes_on_the_results": {"notes": ["Every transition is moved up by 0.68 eV, which makes the least direct gap 1.01 eV, as in HSE06. That is also its band gap.", "The transition across r²SCAN's least direct gap is forbidden or nearly so: its Kane energy 2|p|²/m is under 0.01 eV. No transition at that point up to 3.0 eV higher has a mean Kane energy of 1 eV.", "The polarisations' onsets lie close together: their spread, from where one reaches 1 per μm to where all do, is 0.04 eV.", "Up to 8 eV, the mean ε₂, smoothed by 0.1 eV, has peaks of 11 at 1.3 eV, 0.62 at 2.4 eV and 6.0 at 4.4 eV.", "Light of 589 nm lies above the direct gap, so the index there is the real part of a complex one, which we haven't tested and which can change fast with the wavelength. The mean index rises by 0.5506 from 656 to 486 nm, for an Abbe number of 2.0, which doesn't count, since the crystal absorbs at or near those wavelengths.", "Sunlight (AM1.5G) offers 47.9 mA/cm² above the band gap of 1.01 eV, of which a film 500 nm thick on a mirror, with no reflection at its front, absorbs 44.1. With only the radiative loss of a perfect absorber with that gap, a film's efficiency would be 29.0%. That is as uncertain as the absorption near the edge.", "The shift exceeds the gap that it corrects, so the strength of the absorption near the edge is uncertain. Where that absorption is strong, the index is uncertain too, even at long wavelengths. In a magnet one shift for all transitions is crude, and those within an ion's own shell, which colour many such crystals, are missing. r²SCAN misplaces the f levels of La, so the transitions from or to them are unreliable.", "HSE06 can hold up moments and open a false gap in a compound of a 4d or 5d metal that is really a metal, as many ruthenates and molybdates are.", "The remaining notes are on the crystal's structure and ground state.", "Without a U, the gap in r²SCAN of a compound with moments on an open d shell can be several times too narrow."]}, "run_times": {"this_property": ["HSE06 single point with band energies (52 atoms, 12 k-points, bands at 8 k-points, spin-polarised): 3.7 min on 32 vCPUs (Intel Xeon).", "r²SCAN single point with independent-particle optics (52 atoms, 60 k-points, 30-point k-mesh for the optics, 499 bands, k·p interpolation between the k-points, spin-polarised): 5.4 min on 16 vCPUs (Intel Xeon).", "r²SCAN single point with independent-particle optics (52 atoms, 60 k-points, 1 k-point for the optics, 195 empty bands, spin-polarised): 4.9 min on 16 vCPUs (Intel Xeon).", "Together these used 4.7 vCPU-hours."]}}